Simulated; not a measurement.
{"formula": "GeAs2O7", "space_group": "P-1", "property": "surface energy and band edges", "of": {"face": "(0 1 0)", "termination": "half a plane of Ge, with O at 0.46 Å beneath it as cut"}, "method": {"name": "r²SCAN on a slab, with HSE06 for the band edges that are marked so", "program": "dft", "known_error": "In our tests on ten faces, ionisation energies were on average 0.4 eV off in HSE06 and 0.8 in r²SCAN, and up to 1.1 and 1.7 too low (MgO), and seven faces' affinities 0.3 and 0.4 eV off on average, and up to 0.9 and 1.2; the surface energy is untested."}, "notes": ["The band edges are the crystal's own, and leave out the face's states in the gap.", "The cut leaves half of one plane on each side, and a face that ends in a whole plane can have very different values.", "The cut breaks 7.8 Ge–O (1.86 to 1.89 Å) bonds per nm², for the two new faces together.", "The slab is bare and stoichiometric. A learned potential (PET-OMat) chose its cut and starting positions, from which r²SCAN relaxed it, with its middle held. A reconstruction may have been missed.", "The remaining notes are on the crystal's structure and ground state.", "The gap in r²SCAN is typically 20 to 30% too narrow, by our tests."], "caution": "Some of these results are doubtful; see the notes after them.", "values": {"surface_energy_J_per_m2": 1.02, "ionisation_energy_eV": 9.05, "electron_affinity_eV": 5.56, "ionisation_energy_hse06_eV": 9.99, "electron_affinity_hse06_eV": 5.24, "gap_at_face_eV": 2.43, "filled_surface_states_above_valence_top_eV": 1.07, "tensile_surface_stress_averaged_over_directions_N_per_m": -1.1, "outer_atoms_move_out_from_slab_middle_A": {"Ge": -1.39}}, "structure": {"cell": {"a": 4.831, "b": 7.012, "c": 7.926, "alpha": 90.84, "beta": 92.68, "gamma": 104.26}, "sites": [["Ge", "1a", 0, 0, 0], ["Ge", "1h", 0.5, 0.5, 0.5], ["As", "2i", 0.0267, 0.6346, 0.2589], ["As", "2i", 0.3987, 0.7642, 0.8084], ["O", "2i", 0.1426, 0.8384, 0.1498], ["O", "2i", 0.1501, 0.3387, 0.5699], ["O", "2i", 0.1949, 0.5398, 0.8786], ["O", "2i", 0.2091, 0.9326, 0.822], ["O", "2i", 0.311, 0.2088, 0.0619], ["O", "2i", 0.3205, 0.5535, 0.2997], ["O", "2i", 0.4425, 0.7309, 0.6022]], "relaxed_in": "r²SCAN", "starting_structure": "a guess, made by putting other elements into another crystal's structure, and relaxing or resizing it with learned potentials", "slab": {"atoms": 120, "thickness_A": 20.4, "surface_cell": {"a": 7.93, "b": 9.66, "gamma": 92.7}}}, "ground_state": {"method": "r²SCAN", "program": "dft", "energy_above_hull_meV_per_atom": 0, "magnetic_order": "none"}, "notes_on_the_results": {"notes": ["Relaxing forms new Ge–O bonds of 1.87 Å in place of severed ones.", "It moves Ge atoms by up to 1.5 Å, so the values are of a face that has rearranged, and may no longer end as it was cut."]}, "run_times": {"this_property": ["The learned potential PET-OMat, first guess at the structure, which DFT may not use (20 atoms): 9 s on 4 vCPUs (Intel Xeon).", "The learned potential PET-OMat, screening and relaxations of candidate slabs, 3 runs (at most 128 atoms): from 2.7 min (1 face) to 16 min (14 faces) on 16 vCPUs, summing to 26 min.", "r²SCAN relaxation in a fixed cell, 6 runs (cell with vacuum): from 32 s (40 atoms, 8 k-points, 5 steps) to 2.0 min (120 atoms, 6 k-points, 9 steps) on 16 vCPUs, summing to 6.5 min.", "r²SCAN single point, 11 runs: from 7 s (20 atoms, 63 k-points) to 59 s (100 atoms, 9 k-points, cell with vacuum) on 16 vCPUs, summing to 5.1 min.", "r²SCAN single point with band energies, 3 runs (cell with vacuum): from 94 s (60 atoms, 18 k-points, bands at 22 k-points) to 2.3 min (100 atoms, 9 k-points, bands at 17 k-points) on 16 vCPUs, summing to 5.9 min.", "r²SCAN single point with band energies, 2 runs (20 atoms, bands at 1 k-point): 12 s (24 k-points) and 13 s (30 k-points) on 4 vCPUs (Intel Xeon).", "HSE06 single point with band energies (20 atoms, 24 k-points, bands at 1 k-point): 17 s on 16 vCPUs (AMD EPYC).", "HSE06 single point, 2 runs (4 k-points, cell with vacuum): 93 s (80 atoms) and 2.1 min (60 atoms) on 16 vCPUs.", "Together these used 13 vCPU-hours.", "These runs were for 3 cuts of its faces together."]}}